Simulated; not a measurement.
{"formula": "Sr6Bi3O2", "space_group": "I4/mmm", "property": "relaxed structure and formation energy", "method": {"name": "r²SCAN+rVV10", "program": "our DFT code", "known_error": "On compounds with a large volume per atom in our tests, it missed measured formation enthalpies by 0.06 eV per atom and volumes by 1.7% on average. Its competing phases and elements may have used one too. Put on one zero, their energies agreed within 0.13 meV per atom in nine of ten, but about one magnetic run in fifty ended in another state."}, "notes": ["A learned potential took the relaxation's first steps, and DFT finished it. No distortion of lower symmetry was looked for, except any that an order of spins or orbitals brings, so the crystal may be unstable against one.", "The values with spin–orbit coupling rest on a further run, with no atom moved. All the others leave it out. In our tests on six compounds, our DFT code and VASP differed by 0.01 eV per atom on average in the coupling's effect on the formation energy.", "The hull is built from a list of measured and predicted phases of these elements, in the same method. Most of those were relaxed by a learned potential and then loosely by DFT, which in a few left the potential's cell as it was.", "Without spin–orbit coupling, which lowers free atoms of Tl, Pb, Bi and Po, the cohesive energy is too high.", "The states at the Fermi level are averaged over about 0.1 eV.", "A label such as Sr1 counts that element's sites, in the structure's order.", "The formation energy is relative to fcc Sr (ferromagnetic in r²SCAN+rVV10, unlike the real metal; the moments lower it by about 8 meV per atom), rhombohedral Bi and O₂ molecules.", "Our list of phases has no other structure of this formula, so none was compared."], "structure": {"cell": {"a": 5.002, "c": 26.972}, "sites": [["Sr", "4e", 0, 0, 0.3065], ["Sr", "8g", 0, 0.5, 0.0858], ["Bi", "2a", 0, 0, 0], ["Bi", "4e", 0, 0, 0.1779], ["O", "4e", 0, 0, 0.3964]], "relaxed_in": "r²SCAN+rVV10", "before_relaxation": {"source": "a calculated one from the Alexandria database", "space_group": "I4/mmm", "cell": {"a": 5.069, "c": 27.271}, "sites": [["Sr", "4e", 0, 0, 0.307], ["Sr", "8g", 0, 0.5, 0.0859], ["Bi", "2a", 0, 0, 0], ["Bi", "4e", 0, 0, 0.1779], ["O", "4e", 0, 0, 0.3964]]}}, "values": {"formation_energy_eV_per_atom": -1.778, "energy_above_hull_meV_per_atom": 71, "cohesive_energy_eV_per_atom": 4.05, "band_gap_eV": 0.0, "states_at_fermi_level_per_eV_per_atom": 0.47, "unenhanced_sommerfeld_coefficient_mJ_per_K2_per_mol_of_atoms": 1.11, "density_g_per_cm3": 5.83, "volume_Å3_per_atom": 30.67, "magnetic_order": "none", "formation_energy_with_spin_orbit_eV_per_atom": -1.788, "band_gap_with_spin_orbit_eV": 0.0, "states_at_fermi_level_with_spin_orbit_per_eV_per_atom": 0.33, "dimensions_of_bonding": 3, "is_polar": false, "nearest_neighbours_Å": {"Sr–O": 2.43, "Sr–Bi": 3.41}, "neighbours": {"Sr1": "1 O at 2.43 Å and 5 Bi (1 at 3.47 and 4 at 3.56 Å)", "Sr2": "2 O at 2.55 Å (158° apart), 4 Bi (2 at 3.41 and 2 at 3.52 Å) and 4 Sr at 3.54 Å", "Bi1": "8 Sr at 3.41 Å [distorted cube]", "Bi2": "9 Sr (1 at 3.47, 4 at 3.52 and 4 at 3.56 Å)", "O": "5 Sr (1 at 2.43 and 4 at 2.55 Å) [OSr₅ square pyramid]"}, "lowest_mixture_of_other_formulas": [{"formula": "Sr4Bi2O", "space_group": "I4mm", "share_of_atoms": 0.764, "formation_energy_eV_per_atom": -1.739, "structure_is_from": "the Materials Project"}, {"formula": "SrO", "space_group": "Fm-3m", "share_of_atoms": 0.145, "formation_energy_eV_per_atom": -3.043, "structure_is_from": "the Materials Project"}, {"formula": "Sr2Bi3", "space_group": "Pnna", "share_of_atoms": 0.091, "formation_energy_eV_per_atom": -0.855, "structure_is_from": "the Materials Project"}], "energy_above_that_mixture_meV_per_atom": 71}, "notes_on_the_results": {"notes": ["The relaxed crystal is itself among the listed phases, one from Alexandria.", "No lower state came from starting with parallel or opposed spins. The first, coarse run had moments, which died in the relaxation."]}, "run_times": {"relaxation_and_ground_state": ["The learned potential PET-MAD, first guess at the structure, which DFT may not use (11 atoms): 11 s on 4 vCPUs (AMD EPYC).", "Our DFT code, r²SCAN+rVV10 single point, 7 runs (11 atoms): from 12 s (128 k-points, light settings) to 33 s (128 k-points, spin-polarised, light settings) on 4 vCPUs (AMD EPYC), summing to 2.3 min.", "Our DFT code, r²SCAN+rVV10 single point, 3 runs (22 atoms, 64 k-points, spin-polarised, light settings): 13 to 15 s each on 16 vCPUs (AMD EPYC), summing to 42 s.", "Our DFT code, r²SCAN+rVV10 relaxation, 2 runs (11 atoms, 128 k-points, spin-polarised, 5 steps): 14 to 15 s each on 16 vCPUs (AMD EPYC).", "Our DFT code, r²SCAN+rVV10 single point with band energies (11 atoms, 128 k-points, bands at 91 k-points): 16 s on 16 vCPUs (AMD EPYC).", "Our DFT code, r²SCAN+rVV10 single point with density of states (11 atoms, 64 k-points, 512-point k-mesh for the density of states): 9 s on 16 vCPUs (AMD EPYC).", "Our DFT code, r²SCAN+rVV10+SOC single point with density of states (11 atoms, 64 k-points, 512-point k-mesh for the density of states): 24 s on 16 vCPUs (AMD EPYC).", "Together these used 42 vCPU-minutes."]}}